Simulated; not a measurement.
{"formula": "CsYP2Se4S3", "space_group": "C2", "property": "band gap", "method": {"name": "HSE06, without phonons or spin–orbit coupling, but for the values that name the coupling", "program": "dft", "known_error": "In our tests on 150 semiconductors to which it gave 1 to 4 eV, HSE06 missed the measured gap by 0.3 eV on average, and was up to about 1 eV too narrow in ionic ones."}, "values": {"band_gap_eV": 2.5, "gap_type": "direct", "valence_top_at": "Γ", "conduction_bottom_at": "Γ", "least_direct_gap_eV": 2.5, "band_gap_with_spin_orbit_eV": 2.49}, "structure": {"cell": {"a": 9.246, "b": 10.364, "c": 6.723, "beta": 101.22}, "sites": [["Cs", "2a", 0, 0, 0], ["Y", "2b", 0, 0.6009, 0.5], ["P", "4c", 0.1878, 0.2529, 0.5935], ["Se", "4c", 0.166, 0.6319, 0.1887], ["Se", "4c", 0.2213, 0.7828, 0.6785], ["S", "2b", 0, 0.1284, 0.5], ["S", "4c", 0.1315, 0.4063, 0.7475]], "relaxed_in": "r²SCAN+rVV10", "starting_structure": "a calculated one from the Open Quantum Materials Database"}, "ground_state": {"method": "r²SCAN+rVV10", "program": "dft", "energy_above_hull_meV_per_atom": 41, "band_gap_eV": 1.86, "magnetic_order": "none"}, "notes_on_the_results": {"notes": ["The gap with spin–orbit coupling is HSE06's, less the 0.01 eV that the coupling takes from the gap in r²SCAN on this structure."]}, "run_times": {"this_property": ["HSE06 single point with band energies (11 atoms, 36 k-points, bands at 5 k-points): 45 s on 16 vCPUs (Intel Xeon).", "r²SCAN single point, 2 runs (11 atoms): 17 s (36 k-points) and 36 s (128 k-points) on 4 vCPUs (Intel Xeon).", "r²SCAN single point with band energies (11 atoms, 36 k-points, bands at 86 k-points): 26 s on 16 vCPUs (Intel Xeon).", "r²SCAN single point with band energies (11 atoms, 36 k-points, bands at 16 k-points): 21 s on 4 vCPUs (Intel Xeon).", "r²SCAN+SOC single point with band energies (11 atoms, 36 k-points, with a search for the band edges over many further k-points): 48 s on 16 vCPUs (Intel Xeon).", "Together these used 37 vCPU-minutes.", "Of these, the runs added for a study of the band edges with spin–orbit coupling (methods run: r²SCAN, r²SCAN+SOC) used 25 vCPU-minutes.", "A calculation may also rest on runs that weren't added for it."]}}